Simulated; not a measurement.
{"stack_from_the_bottom_up": "Cu(111) | about 7.5 C atoms per nm² | Ru(0001)", "subject": "The electrical resistance and the adhesion of a join that holds foreign atoms, such as an etch, a precursor or the air leaves, as at the floor of a via in a chip's wiring.", "series": ["Cu(111) | about 7.5 C atoms per nm² | another conductor (what changes is that conductor, and with it the match of the lattices)", "Ru(0001) | about 7.5 C atoms per nm² | another conductor (what changes is that conductor, and with it the match of the lattices)", "About 7.5 foreign atoms per nm² between Cu(111) and Ru(0001) (what changes is their element)"], "method": {"structure": "Plane-wave PAW r²SCAN in our DFT code, at 0 K, with a smooth cutoff centred on 450 eV and no spin–orbit coupling. The slab has 130 atoms and 74 Å², with vacuum beyond it and a dipole correction. Its crystals share one plane lattice, at which each bulk was relaxed along the normal. Each lead's outer planes keep that bulk's spacing, and the upper ones move as one block. The rest was relaxed with 12 k-points in the plane and 0.2 eV of Gaussian smearing, without spin.", "search": "The learned potentials PET-MAD-XS and PET-MAD proposed forms, in 765 relaxations and short anneals. Those varied each crystal's translation and twin, the foreign atoms' places, and the number of each lead's atoms at its face (by whole formula units), which come from or go to its bulk. 2 of 4 independent searches ended within 0.01 J/m² of PET-MAD's lowest. r²SCAN relaxed 13 forms, and the lowest that kept both leads' crystals whole is given, whose start PET-MAD had put 0.07 J/m² over its own. The faces, their orientation and the repeat were chosen, and the foreign atoms were kept at the join and from forming a gas's molecules, so their loss wasn't tried.", "resistance": "Landauer transmission at zero bias between two semi-infinite perfect crystals, from plane-wave PAW DFT in our DFT code, in r²SCAN, PBEsol and LAK (the meta-GGA of Lebeda, Aschebrock and Kümmel), all on one structure. The junction's potential comes from a slab of 267 atoms, with about 15 Å or more of each crystal, k-points that span 38 Å or more, a Gaussian smearing of 0.1 eV and no search for lower electronic states. Each crystal's potential comes from a bulk run of its own. The plane waves fade out smoothly around 450 eV in r²SCAN, 390 eV in PBEsol and 570 eV in LAK. The conductance per area, G, is averaged over the electrons' energies at 300 K, with the atoms at rest, and is summed over 74 inequivalent k-points in r²SCAN, on a fixed mesh of 12×12. With G₁ and G₂ the perfect crystals' ballistic conductances, the specific resistance is 1/G − (1/G₁ + 1/G₂)/2, a formula that takes the arriving electrons' directions to be randomised. 1 fΩ m² is 10⁻¹⁵ Ω m².", "adhesion": "The work of separation is the least that was found for a cut at the join, with the foreign atoms free to take any place on either face, so a fast crack may need more. The leads' atoms only relax after each such move, though that can rebuild a face. None comes from or goes to the bulk on parting, so the faces keep any vacancies of the join. The potentials relaxed 759 partings, and r²SCAN their best 6. Those came from two independent searches, whose works differed by 0.17 J/m² (5.9%). They tried other places for the foreign atoms only in cuts that ran among them or within about a plane of the nearest, though then from any depth, and only relaxed the other cuts. Each half keeps the stack's plane lattice, and was shaken and relaxed by r²SCAN, with no other search for reconstructions. The energies are single points with 24 k-points and 0.15 eV of smearing, extrapolated to none, each with a search for lower electronic states, which tries other magnetic orders in r²SCAN only. PBEsol and RPBE use r²SCAN's structures, scaled evenly to their own mean volume of the two leads."}, "checks_and_errors": {"resistance": "This method missed its lab check. On sharp joins of 27 pairs of elemental metals, the main method differed from the resistances measured in cold, mostly sputtered multilayers by a factor of 1.8 on average, with 16 too high, and several off by over threefold. A magnet counted by a quarter of the sum of its two spins' resistances. Without the 4 pairs that mix most in those samples the mean factor was 1.6. Where two pairs' measurements differ by over 75%, it ordered them rightly 83% of the time. Through a layer of h-BN it was many orders of magnitude under the one measurement, whose transferred sheet may not have been in clean contact. We found no usable measurement for a conducting liner, a residue or a compound's join. As a second code, SIESTA with TBtrans repeated 88 of our smaller junctions in PBEsol, on the same structures and by the same formula. Of those, 53 had a liner or residue, and 81 were drawn at random. It gave no result on 2 more. It hadn't finished 2 more. Our DFT code's whole resistance differed from SIESTA's by a median 1.9%, and by at most 17%.", "adhesion": "Works of adhesion missed our lab check, on 12 similar pairs, nearly all with Cu. Clean cells at 0 K differed from the measurements, most of which were made hot, by 99% of their size on average (10 too high).", "our_tests_of_these_stacks": "In 12 stacks, longer leads with refined k-points moved the resistance by under 4%, but by 9% through graphene. In eight, denser k-points moved the work by under 1%. The structure is far less sure. Nearly tied forms have differed twofold in resistance. In ten such joins a repeat of 1.6 to 2 times the area, with nearly the same amount, changed the resistance by a median 11% and by up to 33%. It changed the work by a median 11% and by up to 43%, except that the weakest join's doubled. Those changes include any misses of the searches. In 12 drawn at random, a search of twice the effort from another seed ended over 0.01 J/m² lower twice and higher twice, by up to 0.09 J/m² (about 4% of a typical work). ", "limits": "A join with foreign atoms is in the lowest form that was found with the conductors' faces free to rearrange, and not as a process would leave it. Leads of one conductor are aligned or twinned, so their clean join has no ordinary grain boundary and little or no resistance, whereas two conductors' has its own. The repeat is too small for wide islands. Semilocal functionals can make an oxide or a halide conduct too well."}, "layers_in_r²SCAN": {"lower Cu": {"crystal": "fcc", "surface_cells": 13, "principal_strains_in_the_plane_percent": [1.4, 1.4], "strain_along_the_normal_percent": -1.0}, "C": {"atoms": {"C": 5}, "atoms_per_nm2": 6.8, "range_of_their_heights_A": 0.07}, "upper Ru": {"crystal": "hcp", "surface_cells": 12, "principal_strains_in_the_plane_percent": [-1.3, -1.3], "strain_along_the_normal_percent": 0.7, "least_angle_between_its_closest_rows_and_those_of_the_crystal_below_deg": 16}, "atoms_added_to_the_lower_and_the_upper_lead's_perfect_face": [0, 0]}, "resistance": {"by_method": {"r²SCAN": {"specific_resistance_fOhm_m2": 0.966, "conductance_per_fOhm_m2": 0.5865, "perfect_crystal's_ballistic_conductance_per_fOhm_m2": {"lower Cu": 1.11, "upper Ru": 1.73}, "percent_of_channels_reflected": {"lower Cu": 47.2, "upper Ru": 66.1}, "percent_that_must_reflect_for_want_of_a_channel_at_the_same_wavevector_of_this_cell": {"lower Cu": 0.0, "upper Ru": 36.0}, "change_in_the_resistance_on_every_other_k_point_percent": -0.3}, "PBEsol": {"specific_resistance_fOhm_m2": 0.964, "conductance_per_fOhm_m2": 0.5861, "perfect_crystal's_ballistic_conductance_per_fOhm_m2": {"lower Cu": 1.11, "upper Ru": 1.72}, "percent_of_channels_reflected": {"lower Cu": 47.2, "upper Ru": 65.9}, "percent_that_must_reflect_for_want_of_a_channel_at_the_same_wavevector_of_this_cell": {"lower Cu": 0.0, "upper Ru": 35.0}, "change_in_the_resistance_on_every_other_k_point_percent": 0.4}, "LAK": {"specific_resistance_fOhm_m2": 0.97, "conductance_per_fOhm_m2": 0.5855, "perfect_crystal's_ballistic_conductance_per_fOhm_m2": {"lower Cu": 1.11, "upper Ru": 1.74}, "percent_of_channels_reflected": {"lower Cu": 47.4, "upper Ru": 66.3}, "percent_that_must_reflect_for_want_of_a_channel_at_the_same_wavevector_of_this_cell": {"lower Cu": 0.0, "upper Ru": 36.0}, "change_in_the_resistance_on_every_other_k_point_percent": -0.6}}, "range_across_methods_as_percent_of_their_mean": 0.6, "what_it_adds_to_a_via_of_10_by_10_nm_in_r²SCAN_ohm": 9.66}, "adhesion": {"the weakest cut": {"work_of_separation_J_m2": {"r²SCAN": 2.84, "PBEsol": 3.12, "RPBE": 2.04}, "C_atoms_on_each_half": {"lower": 0, "upper": 5}, "outer_layers_of_each_relaxed_half_ending_at_its_face": {"lower": "13 Cu / 13 Cu / 13 Cu", "upper": "12 Ru / 12 Ru / 5 C"}, "work_functions_of_the_parted_faces_in_r²SCAN_eV": {"lower half": 4.78, "upper half": 5.67}, "bonds_that_formed_on_parting": {"C-C": 1}}}, "other_low_forms": [{"r²SCAN_energy_over_the_given_form_J_m2": 0.005, "r²SCAN_specific_resistance_fOhm_m2": 0.942}, {"r²SCAN_energy_over_the_given_form_J_m2": 0.013, "r²SCAN_specific_resistance_fOhm_m2": 0.95}], "with_copper_for_comparison": {"Cu(111) | about 7.5 C atoms per nm² | Cu(111)": {"specific_resistance_fOhm_m2": {"r²SCAN": 0.567, "PBEsol": 0.557, "LAK": 0.581}, "work_of_separation_J_m2": {"r²SCAN": 2.4, "PBEsol": 2.69, "RPBE": 1.56}}}, "bonds_and_charges_in_r²SCAN": {"C": {"its_atoms": {"C": {"atoms": 5, "mean_bader_charge_e": -0.85}}, "their_neighbours": {"C-C": {"shortest_A": 2.76}, "C-Cu": {"shortest_A": 1.88, "within_2.5_A": {"for_each_atom": 2.8, "mean_A": 2.05}}, "C-Ru": {"shortest_A": 1.92, "within_2.65_A": {"for_each_atom": 3.0, "mean_A": 1.99}}}, "the_leads'_atoms_that_it_touches_beyond_that_range": {"Cu": {"atoms": 10, "mean_bader_charge_e": 0.2}, "Ru": {"atoms": 10, "mean_bader_charge_e": 0.21}}}, "the leads' deeper relaxed planes": {"lower Cu": {"Cu": {"atoms": 26, "mean_bader_charge_e": 0.0}}, "upper Ru": {"Ru": {"atoms": 24, "mean_bader_charge_e": 0.0}}}, "net_bader_charge_e_per_nm2": {"C": -5.7}}, "notes": ["From the bottom up, the repeat's layers of atoms around the C are 13 Cu / 13 Cu / 5 C / 12 Ru / 12 Ru, with 2.1, 1.3, 1.2 and 2.2 Å between their mean heights. The plane there that the fewest bonds between the leads' atoms cross has 39% as many as in the lower crystal, counting a bond as fading from 2.72 to 3.04 Å."], "structure": {"about": "The relaxed slab. Its first 26 atoms and its next 24 are perfect crystal, which the lower and the upper lead continue.", "cell_A": [[9.2419, 0.0, 0.0], [-4.621, 8.0038, 0.0], [0.0, 0.0, 33.0]], "atoms_A": [["Cu", 4.976, 4.104, 8.544], ["Cu", 4.266, 6.567, 8.544], ["Cu", 8.176, 1.026, 8.544], ["Cu", -1.777, 3.489, 8.544], ["Cu", -2.488, 5.952, 8.544], ["Cu", 1.422, 0.41, 8.544], ["Cu", 0.711, 2.873, 8.544], ["Cu", 0.0, 5.336, 8.544], ["Cu", -0.711, 7.799, 8.544], ["Cu", 3.199, 2.257, 8.544], ["Cu", 2.488, 4.72, 8.544], ["Cu", 1.777, 7.183, 8.544], ["Cu", 5.687, 1.642, 8.544], ["Cu", 3.91, 5.131, 6.5], ["Cu", 3.199, 7.593, 6.5], ["Cu", 7.109, 2.052, 6.5], ["Cu", 6.398, 4.515, 6.5], ["Cu", -3.555, 6.978, 6.5], ["Cu", 0.355, 1.437, 6.5], ["Cu", -0.355, 3.899, 6.5], ["Cu", -1.066, 6.362, 6.5], ["Cu", 2.844, 0.821, 6.5], ["Cu", 2.133, 3.284, 6.5], ["Cu", 1.422, 5.746, 6.5], ["Cu", 5.332, 0.205, 6.5], ["Cu", 4.621, 2.668, 6.5], ["Ru", 4.378, 5.643, 23.68], ["Ru", 6.688, 4.309, 23.68], ["Ru", -0.243, 2.975, 23.68], ["Ru", 2.067, 1.641, 23.68], ["Ru", 4.378, 0.307, 23.68], ["Ru", 2.067, 6.977, 23.68], ["Ru", 2.067, 4.309, 23.68], ["Ru", 4.378, 2.975, 23.68], ["Ru", 6.688, 1.641, 23.68], ["Ru", 8.999, 0.307, 23.68], ["Ru", -2.554, 6.977, 23.68], ["Ru", -0.243, 5.643, 23.68], ["Ru", 5.918, 5.643, 25.826], ["Ru", -1.014, 4.309, 25.826], ["Ru", 1.297, 2.975, 25.826], ["Ru", 3.607, 1.641, 25.826], ["Ru", 5.918, 0.307, 25.826], ["Ru", 3.607, 6.977, 25.826], ["Ru", 3.607, 4.309, 25.826], ["Ru", 5.918, 2.975, 25.826], ["Ru", 8.228, 1.641, 25.826], ["Ru", 1.297, 0.307, 25.826], ["Ru", -1.014, 6.977, 25.826], ["Ru", 1.297, 5.643, 25.826], ["Cu", 8.059, 1.054, 14.551], ["Cu", -1.803, 3.48, 14.716], ["Cu", -2.493, 5.852, 14.532], ["Cu", 1.382, 0.339, 14.6], ["Cu", 0.842, 2.874, 14.544], ["Cu", 0.009, 5.296, 14.887], ["Cu", -0.708, 7.731, 14.78], ["Cu", 3.258, 2.25, 14.554], ["Cu", 2.471, 4.783, 14.853], ["Cu", 1.706, 7.156, 14.907], ["Cu", 5.655, 1.624, 14.874], ["Cu", 4.991, 4.188, 14.661], ["Cu", 4.196, 6.559, 14.694], ["Cu", 7.074, 2.067, 12.608], ["Cu", 6.392, 4.491, 12.576], ["Cu", -3.599, 6.952, 12.582], ["Cu", 0.343, 1.429, 12.57], ["Cu", -0.368, 3.921, 12.651], ["Cu", -1.036, 6.358, 12.637], ["Cu", 2.849, 0.779, 12.608], ["Cu", 2.162, 3.299, 12.569], ["Cu", 1.409, 5.732, 12.753], ["Cu", 5.345, 0.214, 12.75], ["Cu", 4.646, 2.664, 12.599], ["Cu", 3.881, 5.125, 12.647], ["Cu", 3.156, 7.57, 12.622], ["Cu", 6.043, 3.07, 10.554], ["Cu", 5.315, 5.527, 10.565], ["Cu", 4.604, 7.994, 10.563], ["Cu", -0.719, 2.471, 10.577], ["Cu", -1.419, 4.929, 10.577], ["Cu", -2.14, 7.37, 10.577], ["Cu", 1.78, 1.837, 10.562], ["Cu", 1.057, 4.317, 10.595], ["Cu", 0.37, 6.774, 10.623], ["Cu", 4.273, 1.213, 10.596], ["Cu", 3.564, 3.688, 10.566], ["Cu", 2.824, 6.141, 10.603], ["Cu", 6.74, 0.61, 10.592], ["Ru", 5.933, 5.612, 17.208], ["Ru", -1.056, 4.362, 17.282], ["Ru", 1.279, 3.04, 17.178], ["Ru", 3.627, 1.611, 17.184], ["Ru", 5.895, 0.281, 17.285], ["Ru", 3.531, 6.906, 17.26], ["Ru", 3.625, 4.355, 17.213], ["Ru", 5.981, 2.973, 17.261], ["Ru", 8.172, 1.614, 17.192], ["Ru", 1.298, 0.294, 17.219], ["Ru", -0.908, 6.949, 17.279], ["Ru", 1.331, 5.672, 17.244], ["Ru", 4.39, 5.645, 19.35], ["Ru", 6.678, 4.32, 19.381], ["Ru", -0.243, 2.968, 19.409], ["Ru", 2.058, 1.657, 19.377], ["Ru", 4.37, 0.312, 19.368], ["Ru", 2.054, 6.984, 19.41], ["Ru", 2.084, 4.307, 19.347], ["Ru", 4.373, 2.978, 19.41], ["Ru", 6.69, 1.63, 19.362], ["Ru", 8.994, 0.31, 19.403], ["Ru", -2.544, 6.966, 19.421], ["Ru", -0.225, 5.627, 19.403], ["Ru", 5.922, 5.643, 21.566], ["Ru", -1.012, 4.301, 21.551], ["Ru", 1.302, 2.978, 21.559], ["Ru", 3.608, 1.643, 21.546], ["Ru", 5.918, 0.311, 21.567], ["Ru", 3.612, 6.974, 21.538], ["Ru", 3.611, 4.314, 21.542], ["Ru", 5.919, 2.974, 21.541], ["Ru", 8.228, 1.64, 21.55], ["Ru", 1.301, 0.309, 21.551], ["Ru", -1.008, 6.979, 21.544], ["Ru", 1.31, 5.64, 21.539], ["C", 2.028, 1.7, 15.972], ["C", -0.398, 3.078, 16.021], ["C", 8.918, 0.137, 15.998], ["C", 4.488, 2.966, 16.03], ["C", -2.383, 6.956, 16.046]]}, "run_times": ["r²SCAN relaxation of a bulk crystal, in our DFT code, 2 runs (1 to 2 atoms): 5 to 7 s each on 8 vCPUs (AMD EPYC).", "r²SCAN relaxation of the bulk crystals on their common plane lattice, in our DFT code (1 atoms): 20 s on 8 vCPUs (AMD EPYC).", "search for the stack's forms with the learned potentials PET-MAD-XS and PET-MAD, 4 runs (130 atoms): 1,349 to 2,202 s each on 16 vCPUs (AMD EPYC, Intel Xeon).", "r²SCAN relaxation of the stack, in our DFT code, 13 runs (127 to 130 atoms): 430 to 1,714 s each on 16 vCPUs (AMD EPYC, AMD EPYC 9755, AMD EPYC 9R45, Intel Xeon, Intel Xeon 6975P-C, Intel Xeon Platinum 8375C, Intel Xeon Platinum 8488C).", "r²SCAN single point of a strained bulk crystal, in our DFT code (1 atoms): 28 s on 8 vCPUs (AMD EPYC).", "r²SCAN single point of a strained bulk crystal, in our DFT code (2 atoms): 17 s on 16 vCPUs (Intel Xeon).", "r²SCAN single point, in our DFT code, 3 runs (130 atoms): 1,580 to 3,392 s each on 32 vCPUs (AMD EPYC, Intel Xeon).", "search for the weakest cut with the learned potentials PET-MAD-XS and PET-MAD, 2 runs (130 atoms): 277 to 389 s each on 16 vCPUs (AMD EPYC, Intel Xeon).", "r²SCAN relaxation of one of the parted halves, in our DFT code, 12 runs (52 to 78 atoms): 50 to 421 s each on 16 vCPUs (AMD EPYC, AMD EPYC 9755, AMD EPYC 9R45, Intel Xeon, Intel Xeon 6975P-C).", "r²SCAN single point, in our DFT code, 2 runs (65 atoms): 830 to 2,309 s each on 16 vCPUs (Intel Xeon).", "PBEsol relaxation of a bulk crystal, in our DFT code, 2 runs (1 to 2 atoms): 5 to 10 s each on 8 vCPUs (AMD EPYC).", "PBEsol single point, in our DFT code, 2 runs (65 atoms): 367 to 786 s each on 16 vCPUs (AMD EPYC 9755, Intel Xeon).", "RPBE relaxation of a bulk crystal, in our DFT code, 2 runs (1 to 2 atoms): 5 to 7 s each on 8 vCPUs (AMD EPYC).", "RPBE single point, in our DFT code, 2 runs (65 atoms): 393 to 702 s each on 16 vCPUs (Intel Xeon).", "PBEsol single point, in our DFT code (130 atoms): 726 s on 32 vCPUs (AMD EPYC).", "RPBE single point, in our DFT code (130 atoms): 1,109 s on 32 vCPUs (Intel Xeon).", "r²SCAN transmission in our DFT code, 3 runs (267 atoms): 159 to 214 s each on one H100.", "PBEsol transmission in our DFT code (267 atoms): 157 s on one H100.", "LAK transmission in our DFT code (267 atoms): 269 s on one H100."]}